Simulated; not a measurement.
{"material": "amorphous Ta₀.₉La₀.₁O₂.₄ on GaSb", "family": "amorphous insulators on silicon, germanium and other cubic channels", "design": {"channel": "GaSb", "host": "Ta", "guest": "La", "share": 0.1, "nitrogen": 0}, "what": "one periodic stack of amorphous Ta₀.₉La₀.₁O₂.₄ and GaSb(001), with two interfaces", "formula": "Ga48La4Ta38O113Sb40", "method": "A stack is periodic, with two abrupt interfaces on GaSb(001), and has no native oxide, interlayer, hydrogen or fixed charge. Both of the channel's faces end in Ga. The insulator has just enough extra anions to take the electrons of the faces' cut bonds. The insulator was melted and quenched between the faces by the learned potential PET-MAD, with every mass set to 25 u, under restraints that keep the channel whole, its back bonds free of anions, the anions apart and the film unpolarised. Then r²SCAN relaxed it for up to about eight steps at one k-point, with the channel's inner planes held, and lined up the two sides by the potentials at their atoms. The insulator's edges are medians over 6 cells of the glass alone, which PET-MAD quenched and r²SCAN relaxed. They are from PBE0 with 1/ε∞ of exact exchange, in one snapshot of PET-MAD's zero-point and 300 K vibrations. The channel's edges are HSE06's at r²SCAN's lattice, with the valence edge raised as spin–orbit coupling raises r²SCAN's. The code is our DFT code, but for the channel's lattice and spin–orbit shift and the glass's ε∞, which are VASP's.", "check_against_measurements": {"summary": "This method failed its check, against internal photoemission from one group on 12 channels and photoemission from seven groups on silicon. Between channels, a change in the insulator's conduction edge over the channel's valence edge was 0.68 eV off (root mean square), where 0.5 was allowed and predicting no change gives 0.70. A change of insulator was 0.69 eV off for electrons, against 0.64, and 0.87 for holes, against 0.92. Without silica, both were about twice as far off as predicting no change. Against internal photoemission, the conduction edges of insulators other than silica lay 0.5 eV too low on silicon, on average, and 0.5 eV too high on germanium. Barriers for holes were 0.7 eV too high on average, and Al₂O₃'s and HfO₂'s on silicon 0.9 to 2.3 eV too high. Nine of the alloy channels weren't compared, SiGe among them. The channel's gap, which the barrier for electrons subtracts, is unchecked, as are the density, the permittivity and the bonds.", "properties": {}}, "caveats": ["The potential feels no long-range field, and it sets where the ions near the interface end up, and so the interface's dipole. Melting eight pairs again in r²SCAN moved their mean barriers by up to 0.7 eV, and the standard errors leave that out.", "A stack has a gap if r²SCAN gives it over 0.3 eV at its one k-point. The others are averaged in, and the mean is unsound if they are the majority.", "By our own rule, a cell is partly crystallised if its cations' strongest Bragg peak is over half a perfect crystal's. Glassy ones have 0.15 to 0.4 of it, and some lie between.", "The hybrid's gaps of these glasses can miss those of real films by about 2 eV either way. Silica's is 9.9 eV against a measured 8.9 (Afanas'ev and Stesmans, 2000)."], "this_stack": {"electron_barrier_ev": 1.316, "hole_barrier_ev": 3.739, "r2scan_gap_at_one_k_point_ev": 1.108}, "mean_of_all_stacks": {"electron_barrier_ev": 1.323, "hole_barrier_ev": 3.733, "percent_with_a_gap": 100.0}, "partly_crystallised": false, "strongest_bragg_peak_of_the_cations": 0.337, "mean_atom_of_the_channel_faces": {"bonds_to_insulator_anions": 2.062, "bonds_to_insulator_cations": 0.0, "bonds_along_the_face": 0.0, "share_with_under_four_bonds": 0.0}, "largest_force_left_ev_angstrom": 0.457, "quench_ps": 13.8, "structure_from_learned_potential": {"lattice_angstrom": [[12.272, 0.0, 0.0], [0.0, 12.272, 0.0], [0.0, 0.0, 34.049]], "sites_fractional": [["Ga", 0.0035, 0.001, 0.4431], ["Ga", 0.2041, 0.2231, 0.4472], ["Ga", 0.0001, 0.5458, 0.4488], ["Ga", 0.2233, 0.7099, 0.4472], ["Ga", 0.5087, 0.0134, 0.4497], ["Ga", 0.7798, 0.2504, 0.4591], ["Ga", 0.4996, 0.4908, 0.461], ["Ga", 0.7375, 0.776, 0.4572], ["Sb", 0.1093, 0.3856, 0.4089], ["Sb", 0.3671, 0.1278, 0.4075], ["Sb", 0.1296, 0.8668, 0.4043], ["Sb", 0.371, 0.6021, 0.4063], ["Sb", 0.6383, 0.3795, 0.4117], ["Sb", 0.8602, 0.1174, 0.4036], ["Sb", 0.624, 0.8842, 0.4034], ["Sb", 0.8517, 0.6355, 0.4042], ["Ga", 0.9937, 0.2488, 0.3625], ["Ga", 0.2502, 0.0004, 0.3605], ["Ga", 0.9939, 0.7474, 0.3612], ["Ga", 0.2422, 0.4921, 0.3599], ["Ga", 0.5033, 0.2552, 0.3645], ["Ga", 0.7465, 0.997, 0.357], ["Ga", 0.4949, 0.7444, 0.3626], ["Ga", 0.7476, 0.4973, 0.36], ["Sb", 0.125, 0.125, 0.3154], ["Sb", 0.375, 0.375, 0.3154], ["Sb", 0.125, 0.625, 0.3154], ["Sb", 0.375, 0.875, 0.3154], ["Sb", 0.625, 0.125, 0.3154], ["Sb", 0.875, 0.375, 0.3154], ["Sb", 0.625, 0.625, 0.3154], ["Sb", 0.875, 0.875, 0.3154], ["Ga", 0.0, 0.0, 0.2703], ["Ga", 0.25, 0.25, 0.2703], ["Ga", 0.0, 0.5, 0.2703], ["Ga", 0.25, 0.75, 0.2703], ["Ga", 0.5, 0.0, 0.2703], ["Ga", 0.75, 0.25, 0.2703], ["Ga", 0.5, 0.5, 0.2703], ["Ga", 0.75, 0.75, 0.2703], ["Sb", 0.125, 0.375, 0.2253], ["Sb", 0.375, 0.125, 0.2253], ["Sb", 0.125, 0.875, 0.2253], ["Sb", 0.375, 0.625, 0.2253], ["Sb", 0.625, 0.375, 0.2253], ["Sb", 0.875, 0.125, 0.2253], ["Sb", 0.625, 0.875, 0.2253], ["Sb", 0.875, 0.625, 0.2253], ["Ga", 0.0, 0.25, 0.1802], ["Ga", 0.25, 0.0, 0.1802], ["Ga", 0.0, 0.75, 0.1802], ["Ga", 0.25, 0.5, 0.1802], ["Ga", 0.5, 0.25, 0.1802], ["Ga", 0.75, 0.0, 0.1802], ["Ga", 0.5, 0.75, 0.1802], ["Ga", 0.75, 0.5, 0.1802], ["Sb", 0.125, 0.125, 0.1352], ["Sb", 0.375, 0.375, 0.1352], ["Sb", 0.125, 0.625, 0.1352], ["Sb", 0.375, 0.875, 0.1352], ["Sb", 0.625, 0.125, 0.1352], ["Sb", 0.875, 0.375, 0.1352], ["Sb", 0.625, 0.625, 0.1352], ["Sb", 0.875, 0.875, 0.1352], ["Ga", 0.0062, 0.9985, 0.0906], ["Ga", 0.2483, 0.2486, 0.0906], ["Ga", 0.0045, 0.4986, 0.0886], ["Ga", 0.2586, 0.7341, 0.0881], ["Ga", 0.5011, 0.0021, 0.0907], ["Ga", 0.7511, 0.2491, 0.0887], ["Ga", 0.502, 0.5033, 0.0865], ["Ga", 0.748, 0.745, 0.0886], ["Sb", 0.1353, 0.376, 0.0437], ["Sb", 0.3756, 0.1259, 0.0473], ["Sb", 0.1272, 0.8685, 0.0475], ["Sb", 0.3933, 0.633, 0.0394], ["Sb", 0.6384, 0.3754, 0.0407], ["Sb", 0.891, 0.1317, 0.0448], ["Sb", 0.626, 0.8814, 0.0441], ["Sb", 0.8762, 0.6219, 0.0426], ["Ga", 0.9969, 0.2716, 0.9965], ["Ga", 0.2712, 0.9779, 0.0053], ["Ga", 0.9767, 0.7783, 0.0021], ["Ga", 0.3002, 0.4683, 0.0014], ["Ga", 0.4809, 0.2681, 0.0025], ["Ga", 0.7901, 0.9772, 0.0073], ["Ga", 0.5013, 0.8489, 0.9809], ["Ga", 0.7966, 0.468, 0.9931], ["O", 0.3727, 0.5736, 0.775], ["O", 0.9749, 0.015, 0.4981], ["O", 0.4011, 0.1947, 0.6615], ["O", 0.3607, 0.9052, 0.6555], ["Ta", 0.3108, 0.2842, 0.6314], ["Ta", 0.4754, 0.1403, 0.8313], ["Ta", 0.5012, 0.6752, 0.8408], ["O", 0.4896, 0.7624, 0.7909], ["La", 0.8877, 0.1764, 0.7621], ["O", 0.6323, 0.0757, 0.6452], ["O", 0.8993, 0.5386, 0.7855], ["O", 0.413, 0.8374, 0.879], ["O", 0.6041, 0.2257, 0.8352], ["O", 0.5505, 0.9867, 0.8253], ["O", 0.4493, 0.3617, 0.7141], ["O", 0.5639, 0.6753, 0.7176], ["O", 0.361, 0.8874, 0.9789], ["O", 0.2981, 0.7477, 0.4935], ["O", 0.6104, 0.8019, 0.8509], ["O", 0.2867, 0.2672, 0.5764], ["O", 0.6993, 0.219, 0.9047], ["O", 0.7128, 0.7857, 0.6018], ["Ta", 0.8945, 0.4593, 0.6549], ["Ta", 0.2509, 0.8122, 0.8865], ["O", 0.0906, 0.8117, 0.5254], ["O", 0.7937, 0.6185, 0.8469], ["Ta", 0.4867, 0.7671, 0.5042], ["O", 0.6379, 0.7771, 0.4998], ["O", 0.7523, 0.0366, 0.958], ["Ta", 0.5443, 0.9229, 0.8798], ["O", 0.7909, 0.0871, 0.7115], ["O", 0.9292, 0.1664, 0.5559], ["Ta", 0.2235, 0.2707, 0.853], ["O", 0.7693, 0.6653, 0.6653], ["O", 0.0472, 0.7039, 0.9618], ["O", 0.1838, 0.9345, 0.907], ["O", 0.8795, 0.8772, 0.9772], ["O", 0.224, 0.9767, 0.7589], ["O", 0.4851, 0.6193, 0.4901], ["O", 0.6229, 0.9406, 0.7466], ["O", 0.2631, 0.9859, 0.5152], ["Ta", 0.4099, 0.4655, 0.6766], ["O", 0.2726, 0.2187, 0.727], ["Ta", 0.2729, 0.5179, 0.8163], ["O", 0.4532, 0.1811, 0.7777], ["O", 0.9667, 0.3377, 0.6465], ["O", 0.8941, 0.4065, 0.5484], ["O", 0.3911, 0.1705, 0.5114], ["O", 0.2376, 0.8577, 0.5871], ["O", 0.9354, 0.8235, 0.6294], ["O", 0.5503, 0.5223, 0.6642], ["Ta", 0.9862, 0.3677, 0.913], ["O", 0.759, 0.7762, 0.9237], ["O", 0.2576, 0.4262, 0.8615], ["La", 0.9678, 0.9821, 0.5874], ["O", 0.0778, 0.3202, 0.8728], ["O", 0.3863, 0.3625, 0.9811], ["O", 0.7071, 0.2694, 0.5081], ["Ta", 0.2684, 0.1443, 0.5432], ["O", 0.0372, 0.2307, 0.9431], ["O", 0.9129, 0.3841, 0.9696], ["O", 0.7849, 0.9989, 0.5893], ["O", 0.1319, 0.7062, 0.8798], ["O", 0.5517, 0.1731, 0.967], ["O", 0.7156, 0.533, 0.743], ["Ta", 0.5379, 0.2341, 0.5142], ["Ta", 0.4295, 0.6836, 0.7422], ["O", 0.7319, 0.4106, 0.82], ["O", 0.9799, 0.073, 0.6462], ["Ta", 0.7374, 0.5629, 0.8012], ["O", 0.0594, 0.1859, 0.7249], ["O", 0.4418, 0.3804, 0.6267], ["O", 0.232, 0.8532, 0.8313], ["Ta", 0.6502, 0.8616, 0.7941], ["Ta", 0.0266, 0.1551, 0.5092], ["O", 0.1831, 0.1832, 0.808], ["O", 0.9158, 0.251, 0.4873], ["O", 0.5798, 0.1128, 0.4805], ["Ta", 0.3022, 0.944, 0.7098], ["O", 0.9076, 0.5683, 0.6153], ["O", 0.9538, 0.0051, 0.7718], ["Ta", 0.6608, 0.032, 0.7013], ["Ta", 0.2389, 0.847, 0.5313], ["O", 0.1397, 0.5696, 0.8065], ["O", 0.1747, 0.2088, 0.6422], ["O", 0.0686, 0.0011, 0.8378], ["O", 0.5152, 0.082, 0.8886], ["O", 0.2619, 0.3747, 0.7902], ["O", 0.8984, 0.7266, 0.5592], ["O", 0.5332, 0.9298, 0.5964], ["La", 0.9823, 0.6378, 0.8416], ["O", 0.6969, 0.9001, 0.6718], ["O", 0.3405, 0.8039, 0.7282], ["Ta", 0.7416, 0.2856, 0.8527], ["Ta", 0.6324, 0.1038, 0.9298], ["O", 0.2069, 0.5132, 0.9605], ["O", 0.8576, 0.3596, 0.8866], ["O", 0.7778, 0.928, 0.8099], ["Ta", 0.0908, 0.1251, 0.6752], ["O", 0.9852, 0.79, 0.8021], ["O", 0.4944, 0.3715, 0.494], ["O", 0.4562, 0.8818, 0.471], ["Ta", 0.1078, 0.0731, 0.9253], ["O", 0.3417, 0.043, 0.8329], ["O", 0.3659, 0.5989, 0.6981], ["O", 0.8742, 0.8007, 0.4796], ["O", 0.9278, 0.574, 0.4965], ["Ta", 0.6616, 0.6618, 0.9315], ["O", 0.753, 0.2918, 0.5978], ["Ta", 0.6754, 0.574, 0.6925], ["O", 0.9033, 0.8705, 0.8738], ["Ta", 0.1422, 0.6235, 0.9326], ["O", 0.7334, 0.5395, 0.9503], ["O", 0.1795, 0.2283, 0.5032], ["O", 0.9543, 0.5297, 0.6995], ["O", 0.5641, 0.7124, 0.9674], ["O", 0.7415, 0.4413, 0.667], ["Ta", 0.161, 0.2924, 0.7576], ["O", 0.3778, 0.2438, 0.8534], ["O", 0.0857, 0.1284, 0.4517], ["Ta", 0.9394, 0.9234, 0.8166], ["O", 0.709, 0.9782, 0.8903], ["La", 0.6089, 0.2693, 0.6352], ["O", 0.5807, 0.1724, 0.7094], ["O", 0.0328, 0.5176, 0.9079], ["O", 0.5503, 0.2292, 0.5671], ["O", 0.8667, 0.3487, 0.7302], ["Ta", 0.8459, 0.7148, 0.6154], ["O", 0.5632, 0.6295, 0.8911], ["O", 0.4087, 0.8176, 0.5515], ["O", 0.0918, 0.6597, 0.4675], ["Ta", 0.9663, 0.4443, 0.7473], ["O", 0.1991, 0.1593, 0.8916], ["O", 0.5573, 0.9282, 0.9365], ["O", 0.3404, 0.0586, 0.5871], ["O", 0.7096, 0.7258, 0.7835], ["Ta", 0.8246, 0.2838, 0.5505], ["O", 0.2716, 0.7136, 0.9302], ["O", 0.9635, 0.02, 0.9232], ["Ta", 0.2091, 0.998, 0.8131], ["Ta", 0.8342, 0.9194, 0.9186], ["O", 0.1187, 0.0964, 0.5545], ["O", 0.177, 0.9998, 0.6826], ["Ta", 0.3801, 0.9207, 0.6019], ["O", 0.1695, 0.0573, 0.9731], ["O", 0.5771, 0.5689, 0.8152], ["Ta", 0.9646, 0.7152, 0.5105], ["O", 0.0206, 0.3243, 0.7838], ["O", 0.1196, 0.4134, 0.7286], ["O", 0.2677, 0.4075, 0.6608], ["Ta", 0.6765, 0.9346, 0.6179], ["Ta", 0.4309, 0.2028, 0.723], ["O", 0.8292, 0.1918, 0.8283], ["O", 0.3549, 0.6311, 0.8484], ["O", 0.4128, 0.0389, 0.7176]]}, "structure_after_r2scan": {"lattice_angstrom": [[12.272, 0.0, 0.0], [0.0, 12.272, 0.0], [0.0, 0.0, 34.049]], "sites_fractional": [["Ga", 0.0099, 0.9981, 0.444], ["Ga", 0.2099, 0.2198, 0.448], ["Ga", 0.0043, 0.5377, 0.4472], ["Ga", 0.2238, 0.7042, 0.4483], ["Ga", 0.5109, 0.0074, 0.4474], ["Ga", 0.7855, 0.2486, 0.4594], ["Ga", 0.5027, 0.4865, 0.4597], ["Ga", 0.7435, 0.7696, 0.46], ["Sb", 0.1142, 0.3804, 0.4091], ["Sb", 0.3694, 0.1258, 0.4075], ["Sb", 0.1339, 0.8637, 0.4056], ["Sb", 0.3708, 0.5976, 0.4068], ["Sb", 0.6453, 0.3797, 0.4124], ["Sb", 0.8643, 0.1127, 0.4051], ["Sb", 0.6307, 0.8786, 0.4044], ["Sb", 0.856, 0.6352, 0.4051], ["Ga", 0.9941, 0.2474, 0.3625], ["Ga", 0.2507, 1.0, 0.3603], ["Ga", 0.9958, 0.7494, 0.3611], ["Ga", 0.2423, 0.4915, 0.3593], ["Ga", 0.5055, 0.2561, 0.3647], ["Ga", 0.7468, 0.9965, 0.3572], ["Ga", 0.4954, 0.7427, 0.3634], ["Ga", 0.7493, 0.4993, 0.3597], ["Sb", 0.125, 0.125, 0.3154], ["Sb", 0.375, 0.375, 0.3154], ["Sb", 0.125, 0.625, 0.3154], ["Sb", 0.375, 0.875, 0.3154], ["Sb", 0.625, 0.125, 0.3154], ["Sb", 0.875, 0.375, 0.3154], ["Sb", 0.625, 0.625, 0.3154], ["Sb", 0.875, 0.875, 0.3154], ["Ga", 0.0, 0.0, 0.2703], ["Ga", 0.25, 0.25, 0.2703], ["Ga", 0.0, 0.5, 0.2703], ["Ga", 0.25, 0.75, 0.2703], ["Ga", 0.5, 0.0, 0.2703], ["Ga", 0.75, 0.25, 0.2703], ["Ga", 0.5, 0.5, 0.2703], ["Ga", 0.75, 0.75, 0.2703], ["Sb", 0.125, 0.375, 0.2253], ["Sb", 0.375, 0.125, 0.2253], ["Sb", 0.125, 0.875, 0.2253], ["Sb", 0.375, 0.625, 0.2253], ["Sb", 0.625, 0.375, 0.2253], ["Sb", 0.875, 0.125, 0.2253], ["Sb", 0.625, 0.875, 0.2253], ["Sb", 0.875, 0.625, 0.2253], ["Ga", 0.0, 0.25, 0.1802], ["Ga", 0.25, 0.0, 0.1802], ["Ga", 0.0, 0.75, 0.1802], ["Ga", 0.25, 0.5, 0.1802], ["Ga", 0.5, 0.25, 0.1802], ["Ga", 0.75, 0.0, 0.1802], ["Ga", 0.5, 0.75, 0.1802], ["Ga", 0.75, 0.5, 0.1802], ["Sb", 0.125, 0.125, 0.1352], ["Sb", 0.375, 0.375, 0.1352], ["Sb", 0.125, 0.625, 0.1352], ["Sb", 0.375, 0.875, 0.1352], ["Sb", 0.625, 0.125, 0.1352], ["Sb", 0.875, 0.375, 0.1352], ["Sb", 0.625, 0.625, 0.1352], ["Sb", 0.875, 0.875, 0.1352], ["Ga", 0.0051, 0.0018, 0.0903], ["Ga", 0.2451, 0.2507, 0.0909], ["Ga", 0.0016, 0.5022, 0.0892], ["Ga", 0.2575, 0.7378, 0.0878], ["Ga", 0.4993, 0.0042, 0.0904], ["Ga", 0.7494, 0.2515, 0.0888], ["Ga", 0.5, 0.5071, 0.0868], ["Ga", 0.746, 0.7472, 0.0886], ["Sb", 0.1331, 0.3822, 0.0447], ["Sb", 0.3721, 0.1289, 0.0469], ["Sb", 0.1294, 0.8757, 0.0464], ["Sb", 0.3952, 0.64, 0.0387], ["Sb", 0.6367, 0.3818, 0.0414], ["Sb", 0.8921, 0.1396, 0.0441], ["Sb", 0.6253, 0.8835, 0.0434], ["Sb", 0.8759, 0.6289, 0.0425], ["Ga", 0.992, 0.2872, 0.9968], ["Ga", 0.2699, 0.9847, 0.0022], ["Ga", 0.9786, 0.784, 0.0025], ["Ga", 0.2954, 0.4746, 0.0029], ["Ga", 0.4768, 0.2772, 0.0051], ["Ga", 0.7897, 0.9841, 0.0084], ["Ga", 0.5034, 0.8553, 0.9797], ["Ga", 0.7884, 0.4821, 0.9939], ["O", 0.3502, 0.5952, 0.7788], ["O", 0.9869, 0.0082, 0.4999], ["O", 0.3974, 0.1931, 0.6618], ["O", 0.3408, 0.9142, 0.6566], ["Ta", 0.3176, 0.2874, 0.6305], ["Ta", 0.4703, 0.153, 0.833], ["Ta", 0.4928, 0.6891, 0.8413], ["O", 0.4899, 0.7736, 0.7908], ["La", 0.8849, 0.2018, 0.764], ["O", 0.6378, 0.0559, 0.645], ["O", 0.8923, 0.5586, 0.7932], ["O", 0.4237, 0.8358, 0.8771], ["O", 0.5978, 0.2392, 0.8372], ["O", 0.5531, 0.9943, 0.8251], ["O", 0.4655, 0.3613, 0.7126], ["O", 0.559, 0.687, 0.7194], ["O", 0.3627, 0.8918, 0.9782], ["O", 0.3009, 0.7382, 0.4947], ["O", 0.614, 0.8065, 0.8506], ["O", 0.3054, 0.2538, 0.5763], ["O", 0.6965, 0.2178, 0.9056], ["O", 0.7312, 0.7609, 0.6065], ["Ta", 0.9065, 0.4449, 0.6757], ["Ta", 0.2637, 0.7973, 0.8818], ["O", 0.093, 0.7946, 0.5294], ["O", 0.7736, 0.6245, 0.8547], ["Ta", 0.4878, 0.7622, 0.5035], ["O", 0.6391, 0.7747, 0.5008], ["O", 0.7505, 0.0385, 0.9578], ["Ta", 0.5532, 0.9331, 0.8783], ["O", 0.8002, 0.0981, 0.7133], ["O", 0.9346, 0.1573, 0.5573], ["Ta", 0.2174, 0.2929, 0.8537], ["O", 0.7797, 0.6684, 0.6729], ["O", 0.0496, 0.7166, 0.9607], ["O", 0.1994, 0.9243, 0.9035], ["O", 0.8808, 0.8849, 0.9775], ["O", 0.209, 0.9819, 0.7606], ["O", 0.4909, 0.6139, 0.4893], ["O", 0.628, 0.9422, 0.7449], ["O", 0.26, 0.9762, 0.5161], ["Ta", 0.4238, 0.4658, 0.676], ["O", 0.2838, 0.2415, 0.7311], ["Ta", 0.2529, 0.532, 0.8181], ["O", 0.4621, 0.1889, 0.7778], ["O", 0.9753, 0.3084, 0.6648], ["O", 0.9028, 0.3986, 0.5533], ["O", 0.396, 0.1597, 0.5086], ["O", 0.2445, 0.8421, 0.5886], ["O", 0.9521, 0.8072, 0.6296], ["O", 0.5591, 0.5351, 0.6642], ["Ta", 0.9796, 0.3811, 0.9148], ["O", 0.7708, 0.7805, 0.9226], ["O", 0.2535, 0.4507, 0.8661], ["La", 0.9731, 0.9767, 0.5872], ["O", 0.0753, 0.3372, 0.8736], ["O", 0.3814, 0.3691, 0.9827], ["O", 0.712, 0.2659, 0.5085], ["Ta", 0.2795, 0.1315, 0.5427], ["O", 0.0308, 0.2566, 0.9443], ["O", 0.9062, 0.4026, 0.9715], ["O", 0.7869, 0.976, 0.5886], ["O", 0.1351, 0.7004, 0.8769], ["O", 0.5502, 0.1807, 0.9697], ["O", 0.7073, 0.5403, 0.7483], ["Ta", 0.5428, 0.2262, 0.5109], ["Ta", 0.4184, 0.6957, 0.7418], ["O", 0.7287, 0.4164, 0.8226], ["O", 0.9804, 0.0796, 0.6433], ["Ta", 0.7279, 0.567, 0.8059], ["O", 0.0615, 0.201, 0.728], ["O", 0.4559, 0.3757, 0.6274], ["O", 0.2311, 0.859, 0.8292], ["Ta", 0.6503, 0.8658, 0.7936], ["Ta", 0.0354, 0.15, 0.5105], ["O", 0.1794, 0.1935, 0.8096], ["O", 0.9197, 0.2455, 0.4907], ["O", 0.5863, 0.1076, 0.4778], ["Ta", 0.2798, 0.9615, 0.7085], ["O", 0.9211, 0.5456, 0.6334], ["O", 0.9647, 0.0416, 0.7807], ["Ta", 0.6772, 0.0283, 0.7007], ["Ta", 0.241, 0.8359, 0.5326], ["O", 0.1106, 0.5623, 0.8049], ["O", 0.1736, 0.2287, 0.6393], ["O", 0.0734, 0.01, 0.8469], ["O", 0.5155, 0.0919, 0.8876], ["O", 0.2517, 0.381, 0.8001], ["O", 0.9139, 0.6806, 0.565], ["O", 0.5368, 0.8878, 0.6084], ["La", 0.9614, 0.6695, 0.8472], ["O", 0.7297, 0.8968, 0.6739], ["O", 0.332, 0.8131, 0.727], ["Ta", 0.7382, 0.2889, 0.8556], ["Ta", 0.6246, 0.1071, 0.9327], ["O", 0.1977, 0.5198, 0.9629], ["O", 0.8498, 0.3645, 0.8888], ["O", 0.7783, 0.9362, 0.8092], ["Ta", 0.0652, 0.1723, 0.6709], ["O", 0.9859, 0.8146, 0.8027], ["O", 0.4969, 0.363, 0.492], ["O", 0.4574, 0.8766, 0.4703], ["Ta", 0.1186, 0.0559, 0.9162], ["O", 0.3417, 0.0509, 0.8307], ["O", 0.3719, 0.5928, 0.7018], ["O", 0.8743, 0.7824, 0.4883], ["O", 0.9327, 0.5546, 0.4957], ["Ta", 0.6674, 0.6672, 0.9249], ["O", 0.76, 0.2742, 0.5982], ["Ta", 0.6757, 0.5855, 0.6973], ["O", 0.9061, 0.8735, 0.8742], ["Ta", 0.1397, 0.628, 0.9326], ["O", 0.7257, 0.5485, 0.9499], ["O", 0.188, 0.221, 0.5045], ["O", 0.9813, 0.5445, 0.7094], ["O", 0.5748, 0.7296, 0.9601], ["O", 0.7535, 0.4487, 0.6768], ["Ta", 0.1622, 0.2898, 0.76], ["O", 0.3725, 0.2542, 0.8547], ["O", 0.0886, 0.1279, 0.4532], ["Ta", 0.9368, 0.9431, 0.8202], ["O", 0.7095, 0.9779, 0.8902], ["La", 0.6069, 0.2434, 0.6292], ["O", 0.5829, 0.1611, 0.7075], ["O", 0.0219, 0.5332, 0.9088], ["O", 0.5532, 0.2139, 0.5641], ["O", 0.8889, 0.3834, 0.7342], ["Ta", 0.8666, 0.6924, 0.6201], ["O", 0.5532, 0.6329, 0.8889], ["O", 0.4143, 0.8142, 0.551], ["O", 0.0945, 0.6494, 0.4696], ["Ta", 0.9926, 0.4733, 0.7604], ["O", 0.1934, 0.1692, 0.8896], ["O", 0.551, 0.949, 0.9363], ["O", 0.3599, 0.0432, 0.5842], ["O", 0.7136, 0.732, 0.786], ["Ta", 0.8324, 0.2769, 0.5503], ["O", 0.2729, 0.7141, 0.9291], ["O", 0.9669, 0.0243, 0.9219], ["Ta", 0.2056, 0.0045, 0.8146], ["Ta", 0.8371, 0.9258, 0.9206], ["O", 0.1269, 0.0948, 0.5565], ["O", 0.1715, 0.047, 0.6857], ["Ta", 0.3835, 0.9069, 0.6043], ["O", 0.1752, 0.0567, 0.9654], ["O", 0.5678, 0.5793, 0.815], ["Ta", 0.9708, 0.6915, 0.5137], ["O", 0.0203, 0.3381, 0.789], ["O", 0.1371, 0.4266, 0.7377], ["O", 0.2802, 0.4176, 0.6583], ["Ta", 0.6885, 0.9077, 0.6206], ["Ta", 0.4383, 0.2027, 0.7233], ["O", 0.8238, 0.1953, 0.8299], ["O", 0.3396, 0.6556, 0.8497], ["O", 0.395, 0.0478, 0.7203]]}, "definitions": "The barrier for holes is the channel's valence edge less the insulator's, and that for electrons is the insulator's conduction edge less the channel's. By our own rule, the glass's valence edge passes over one filled level for every 20 anions, which in oxides usually puts it 0.2 to 0.7 eV under the highest, and with nitrogen can put it further. Its conduction edge passes over up to as many empty levels that are spread over fewer than ten atoms.", "run_times": ["r²SCAN and HSE06 on the channel's crystal in our DFT code (8 atoms): 64 s on 16 vCPUs (AMD EPYC).", "melt, quench and vibrations of the glass with PET-MAD, 6 runs (102 atoms): 1,970 to 2,643 s each on 4 vCPUs (AMD EPYC).", "r²SCAN relaxation of the glass in our DFT code, 6 runs (102 atoms): 142 to 890 s each on 16 vCPUs (AMD EPYC, Intel Xeon).", "levels of the glass in our DFT code, once with HSE06 and twice with dielectric-dependent PBE0, 6 runs (102 atoms): 246 to 553 s each on 16 vCPUs (AMD EPYC).", "melt and quench of the insulator on the channel with PET-MAD, 10 runs (243 atoms): 782 to 2,846 s each on 16 vCPUs (AMD EPYC, Intel Xeon).", "r²SCAN relaxation of the stack in our DFT code, 10 runs (243 atoms): 350 to 1,229 s each on 16 vCPUs (AMD EPYC, Intel Xeon)."]}